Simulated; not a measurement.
{"pair": "Fe–Br", "atomic_numbers": [26, 35], "series": ["Short-range repulsion between Fe and another atom", "Short-range repulsion between Br and another atom"], "about": "The energy of two neutral atoms as they're pushed together, over that of the separate atoms in the same method. It sets how an ion scatters and slows in plasma etching, sputtering and implantation. Each value is that of the lowest electronic state found with the nuclei at rest. A real collision can be too fast to stay in that state, and can eject electrons, and in a solid the neighbours change the last few eV.", "method": "All-electron calculations in PySCF, spin-unrestricted, with scalar relativity (spin-free X2C), Gaussian nuclei, density fitting and no spin–orbit coupling. The basis is Dyall's uncontracted all-electron triple-zeta one, to which we added even-tempered diffuse functions, and d and f functions in its gaps. It has no counterpoise correction. Of the functionals, r²SCAN is the main one, and only ωB97M-V has a term for dispersion.", "search": "At each distance r²SCAN searched the spins and the numbers of filled σ, π, δ and φ orbitals, in the like double-zeta basis, with real orbitals and the symmetry C2v. It moved one electron at a time, tried the neighbouring distances' configurations and orbitals, and tried opposite spins on the two atoms. The other methods ranked up to twelve of its configurations within 2 eV of its lowest, in that basis. Its own lowest few and each of theirs were then run in the triple-zeta basis, where each method gives its lowest. They all start from r²SCAN's orbitals, so they can miss a state that it puts higher or lacks, as where Hartree–Fock would part the two spins further, or slide into another of the same symmetry. No solution's stability was tested, so one may be a saddle point, and too high. For each free atom, up to eight within 2 eV were run in every method. A d-block atom was also run from every high-spin filling of its s and d orbitals, and of their hybrids. Under about 100 eV, Hartree–Fock then made a like search of its own for the pair, and gives the lower of its two results. MP2 and CCSD(T) weren't run on that search's states.", "correlated_methods": "CCSD(T) is unrestricted MP2 in the triple-zeta basis, plus the difference between CCSD(T) and MP2 in the double-zeta one, without its highest empty orbitals. For the pair it's the lowest over the configurations that are lowest in r²SCAN, ωB97M-V or MP2. A run with an amplitude over 0.6 has broken down, and isn't counted, for the pair or for an atom. CCSD(T) also needs the same Hartree–Fock determinant in both bases. So under 100 eV it isn't given where a jump in the difference between their MP2 correlation energies suggests otherwise, as at about 0.2% of points. MP2 and CCSD(T) correlate the outer 33 of the 61 electrons, and are given only at distances where a gap still lies between those and the rest. In MP2 tests of four heavy pairs that freeze shallow shells, that raised the repulsion by up to 4% at 20 to 110 eV, and by up to 16% at a few eV.", "formulas": "ZBL, Kr–C and Molière aren't calculations of this pair. They're the general screened Coulomb formulas that simulators of sputtering and implantation use, with the last two on Firsov's screening length, as in SDTrimSP's manual (Mutzke et al., report IPP 2019-02).", "numerical_checks": "A sample of 89 pairs was searched again, about twice as widely. Atoms with open d shells are the hardest to search, and there is one such atom in 39 of those pairs, and two in 14. Of the sample's 1845 distances, the second search was over 0.05 eV lower at 5 (at worst by 0.08 eV, for Mg–La at 2.2 Å, or 4% of its energy of 2.11 eV), and the first at 4 (at worst by 0.12 eV, for Br–Zr at 2 Å, or 7.1% of its energy of -1.67 eV). At 24 test geometries of 12 pairs, a much finer grid, exact integrals on the same density, and dropping fewer nearly dependent functions each moved r²SCAN's repulsion by at most 0.004 eV, and at most 0.7%.", "lab_check": "This sort of pair hasn't been checked against measurements, which we have only for pairs of noble gases. Pairs of noble gases missed our check against 26 curves of 14 pairs, which were fitted to the scattering of fast beams between 1954 and 1974, and mostly come from one review (Leonas, Sov. Phys. Usp. 15, 266 (1973)). At the middles of those curves, from 0.4 to 78 eV, r²SCAN's closest approach is off by a mean 5.4% (the mark was 5%, the signed mean is +3.7% and the worst 13%), CCSD(T)'s by 5.4% and the ZBL formula's by 9.7%. In its changes between pairs, of a mean 0.61 Å, r²SCAN is off by 21% (the mark was a third), with the right sign in 219 of the 222 over 0.1 Å.", "doubts": ["Some of these results are doubtful; see the notes after them."], "free_atoms_in_r²SCAN": {"Fe": {"spin": 4, "highest_filled_level_eV": -4.53}, "Br": {"spin": 1, "highest_filled_level_eV": -7.75}}, "energies_eV": [{"distance_Å": 0.25, "r²SCAN": 9429.9, "LDA": 9408.0, "PBE0": 9424.9, "ωB97M-V": 9429.9, "Hartree–Fock": 9438.8, "ZBL": 9606.2, "Kr–C": 9531.2, "Molière": 9515.7}, {"distance_Å": 0.3, "r²SCAN": 6200.1, "LDA": 6182.0, "PBE0": 6196.0, "ωB97M-V": 6200.5, "Hartree–Fock": 6207.2, "ZBL": 6236.5, "Kr–C": 6237.7, "Molière": 6441.6}, {"distance_Å": 0.35, "r²SCAN": 4188.2, "LDA": 4174.1, "PBE0": 4185.1, "ωB97M-V": 4189.0, "Hartree–Fock": 4194.2, "ZBL": 4225.5, "Kr–C": 4250.5, "Molière": 4563.9}, {"distance_Å": 0.4, "r²SCAN": 2844.2, "LDA": 2833.3, "PBE0": 2842.0, "ωB97M-V": 2845.0, "Hartree–Fock": 2847.6, "MP2": 2845.0, "CCSD(T)": 2845.2, "ZBL": 2960.2, "Kr–C": 2987.0, "Molière": 3339.3}, {"distance_Å": 0.45, "r²SCAN": 2002.9, "LDA": 1994.3, "PBE0": 2001.5, "ωB97M-V": 2004.1, "Hartree–Fock": 2005.7, "MP2": 2003.1, "CCSD(T)": 2003.6, "ZBL": 2130.3, "Kr–C": 2151.5, "Molière": 2500.7}, {"distance_Å": 0.5, "r²SCAN": 1460.2, "LDA": 1452.8, "PBE0": 1459.4, "ωB97M-V": 1461.7, "Hartree–Fock": 1464.2, "MP2": 1460.4, "CCSD(T)": 1461.3, "ZBL": 1567.1, "Kr–C": 1581.7, "Molière": 1905.3}, {"distance_Å": 0.6, "r²SCAN": 826.4, "LDA": 819.7, "PBE0": 826.3, "ωB97M-V": 827.9, "Hartree–Fock": 834.3, "MP2": 825.9, "CCSD(T)": 827.9, "ZBL": 893.1, "Kr–C": 898.3, "Molière": 1146.9}, {"distance_Å": 0.7, "r²SCAN": 485.9, "LDA": 480.5, "PBE0": 485.9, "ωB97M-V": 487.1, "Hartree–Fock": 492.8, "MP2": 485.0, "CCSD(T)": 487.0, "ZBL": 536.3, "Kr–C": 537.1, "Molière": 713.7}, {"distance_Å": 0.8, "r²SCAN": 290.2, "LDA": 285.9, "PBE0": 290.5, "ωB97M-V": 291.2, "Hartree–Fock": 296.5, "MP2": 289.3, "CCSD(T)": 291.1, "ZBL": 334.7, "Kr–C": 333.9, "Molière": 454.3}, {"distance_Å": 0.9, "r²SCAN": 173.9, "LDA": 169.7, "PBE0": 174.5, "ωB97M-V": 175.2, "Hartree–Fock": 181.1, "MP2": 172.2, "CCSD(T)": 174.9, "ZBL": 215.3, "Kr–C": 213.8, "Molière": 294.0}, {"distance_Å": 1.0, "r²SCAN": 105.8, "LDA": 102.2, "PBE0": 106.5, "ωB97M-V": 107.3, "Hartree–Fock": 113.9, "MP2": 103.2, "CCSD(T)": 106.8, "ZBL": 141.9, "Kr–C": 140.0, "Molière": 192.7}, {"distance_Å": 1.1, "r²SCAN": 66.04, "LDA": 62.76, "PBE0": 66.68, "ωB97M-V": 67.32, "Hartree–Fock": 72.89, "MP2": 64.61, "CCSD(T)": 67.04, "ZBL": 95.48, "Kr–C": 93.32, "Molière": 127.5}, {"distance_Å": 1.2, "r²SCAN": 40.82, "LDA": 38.27, "PBE0": 41.44, "ωB97M-V": 41.98, "Hartree–Fock": 47.1, "MP2": 40.22, "CCSD(T)": 41.9, "ZBL": 65.45, "Kr–C": 63.03, "Molière": 85.15}, {"distance_Å": 1.3, "r²SCAN": 24.81, "LDA": 22.53, "PBE0": 25.43, "ωB97M-V": 25.9, "Hartree–Fock": 30.81, "MP2": 24.59, "CCSD(T)": 25.91, "ZBL": 45.61, "Kr–C": 43.02, "Molière": 57.25}, {"distance_Å": 1.4, "r²SCAN": 14.5, "LDA": 12.46, "PBE0": 15.11, "ωB97M-V": 15.5, "Hartree–Fock": 20.15, "MP2": 14.37, "CCSD(T)": 15.57, "ZBL": 32.27, "Kr–C": 29.61, "Molière": 38.72}, {"distance_Å": 1.5, "r²SCAN": 7.765, "LDA": 5.953, "PBE0": 8.348, "ωB97M-V": 8.672, "Hartree–Fock": 13.01, "MP2": 7.669, "CCSD(T)": 8.785, "ZBL": 23.16, "Kr–C": 20.53, "Molière": 26.32}, {"distance_Å": 1.6, "r²SCAN": 3.366, "LDA": 1.772, "PBE0": 3.914, "ωB97M-V": 4.177, "Hartree–Fock": 7.862, "MP2": 3.292, "CCSD(T)": 4.322, "ZBL": 16.83, "Kr–C": 14.31, "Molière": 17.97}, {"distance_Å": 1.8, "r²SCAN": -1.265, "LDA": -2.487, "PBE0": -0.801, "ωB97M-V": -0.639, "Hartree–Fock": 1.726, "MP2": -0.403, "CCSD(T)": -0.22, "ZBL": 9.202, "Kr–C": 7.046, "Molière": 8.473}, {"distance_Å": 2.0, "r²SCAN": -2.978, "LDA": -3.911, "PBE0": -2.597, "ωB97M-V": -2.492, "Hartree–Fock": -1.23, "MP2": -2.298, "CCSD(T)": -2.076, "ZBL": 5.232, "Kr–C": 3.519, "Molière": 4.045}], "closest_approach": {"about": "The turning point of a head-on collision with that energy in the centre-of-mass frame, by interpolating each method's energies.", "values": [{"energy_eV": 1, "distance_Å": {"r²SCAN": 1.679, "LDA": 1.625, "PBE0": 1.7, "ωB97M-V": 1.709, "Hartree–Fock": 1.836, "MP2": 1.703, "CCSD(T)": 1.726, "ZBL": 2.653, "Kr–C": 2.37, "Molière": 2.385}, "formulas'_errors_in_%_of_r²SCAN's_distance": {"ZBL": 58.0, "Kr–C": 41.2, "Molière": 42.1}, "of_the_methods_but_Hartree–Fock": {"spread_in_%_of_r²SCAN's_distance": 6.0, "against_ZBL": "all stop the atoms closer together"}}, {"energy_eV": 3, "distance_Å": {"r²SCAN": 1.611, "LDA": 1.565, "PBE0": 1.627, "ωB97M-V": 1.635, "Hartree–Fock": 1.746, "MP2": 1.61, "CCSD(T)": 1.642, "ZBL": 2.209, "Kr–C": 2.046, "Molière": 2.082}, "formulas'_errors_in_%_of_r²SCAN's_distance": {"ZBL": 37.1, "Kr–C": 27.0, "Molière": 29.2}, "of_the_methods_but_Hartree–Fock": {"spread_in_%_of_r²SCAN's_distance": 4.8, "against_ZBL": "all stop the atoms closer together"}}, {"energy_eV": 10, "distance_Å": {"r²SCAN": 1.462, "LDA": 1.433, "PBE0": 1.471, "ωB97M-V": 1.477, "Hartree–Fock": 1.555, "MP2": 1.46, "CCSD(T)": 1.479, "ZBL": 1.772, "Kr–C": 1.701, "Molière": 1.756}, "formulas'_errors_in_%_of_r²SCAN's_distance": {"ZBL": 21.2, "Kr–C": 16.3, "Molière": 20.1}, "of_the_methods_but_Hartree–Fock": {"spread_in_%_of_r²SCAN's_distance": 3.1, "against_ZBL": "all stop the atoms closer together"}}, {"energy_eV": 30, "distance_Å": {"r²SCAN": 1.262, "LDA": 1.247, "PBE0": 1.267, "ωB97M-V": 1.27, "Hartree–Fock": 1.306, "MP2": 1.26, "CCSD(T)": 1.27, "ZBL": 1.422, "Kr–C": 1.396, "Molière": 1.466}, "formulas'_errors_in_%_of_r²SCAN's_distance": {"ZBL": 12.6, "Kr–C": 10.6, "Molière": 16.1}, "of_the_methods_but_Hartree–Fock": {"spread_in_%_of_r²SCAN's_distance": 1.8, "against_ZBL": "all stop the atoms closer together"}}, {"energy_eV": 100, "distance_Å": {"r²SCAN": 1.012, "LDA": 1.004, "PBE0": 1.013, "ωB97M-V": 1.015, "Hartree–Fock": 1.029, "MP2": 1.006, "CCSD(T)": 1.014, "ZBL": 1.088, "Kr–C": 1.083, "Molière": 1.16}, "formulas'_errors_in_%_of_r²SCAN's_distance": {"ZBL": 7.5, "Kr–C": 7.0, "Molière": 14.7}, "of_the_methods_but_Hartree–Fock": {"spread_in_%_of_r²SCAN's_distance": 1.0, "against_ZBL": "all stop the atoms closer together"}}, {"energy_eV": 300, "distance_Å": {"r²SCAN": 0.794, "LDA": 0.791, "PBE0": 0.794, "ωB97M-V": 0.794, "Hartree–Fock": 0.798, "MP2": 0.793, "CCSD(T)": 0.794, "ZBL": 0.824, "Kr–C": 0.824, "Molière": 0.895}, "formulas'_errors_in_%_of_r²SCAN's_distance": {"ZBL": 3.9, "Kr–C": 3.8, "Molière": 12.8}, "of_the_methods_but_Hartree–Fock": {"spread_in_%_of_r²SCAN's_distance": 0.4, "against_ZBL": "all stop the atoms closer together"}}, {"energy_eV": 1000, "distance_Å": {"r²SCAN": 0.565, "LDA": 0.564, "PBE0": 0.565, "ωB97M-V": 0.566, "Hartree–Fock": 0.567, "MP2": 0.565, "CCSD(T)": 0.566, "ZBL": 0.579, "Kr–C": 0.58, "Molière": 0.628}, "formulas'_errors_in_%_of_r²SCAN's_distance": {"ZBL": 2.4, "Kr–C": 2.6, "Molière": 11.1}, "of_the_methods_but_Hartree–Fock": {"spread_in_%_of_r²SCAN's_distance": 0.3, "against_ZBL": "all stop the atoms closer together"}}, {"energy_eV": 3000, "distance_Å": {"r²SCAN": 0.3928, "LDA": 0.3923, "PBE0": 0.3927, "ωB97M-V": 0.3929, "Hartree–Fock": 0.393, "ZBL": 0.398, "Kr–C": 0.3994, "Molière": 0.4181}, "formulas'_errors_in_%_of_r²SCAN's_distance": {"ZBL": 1.3, "Kr–C": 1.7, "Molière": 6.4}, "of_the_methods_but_Hartree–Fock": {"spread_in_%_of_r²SCAN's_distance": 0.1, "against_ZBL": "all stop the atoms closer together"}}]}, "momentum_transfer_cross_section": {"about": "The classical scattering integral of 1 − cos θ over the impact area, at that energy in the centre-of-mass frame, by our own quadrature. A calculated curve counts only where it's positive, so the pair's attraction is left out. The nuclear stopping is the energy that the moving atom loses to one at rest, integrated over the impact area, and so is that area times half its loss in a head-on collision. It's for the elements' mean masses, and leaves out electronic stopping.", "values": [{"energy_eV": 100, "area_Å²": {"r²SCAN": 3.74, "LDA": 3.68, "PBE0": 3.76, "ωB97M-V": 3.77, "Hartree–Fock": 3.89, "MP2": 3.71, "CCSD(T)": 3.76, "ZBL": 4.38, "Kr–C": 4.32, "Molière": 4.89}, "formulas'_errors_in_%_of_r²SCAN's_area": {"ZBL": 16.9, "Kr–C": 15.4, "Molière": 30.5}, "nuclear_stopping": {"Fe on Br": {"energy_in_the_laboratory_eV": 170, "eV_Å²": {"r²SCAN": 308.0, "ZBL": 360.0}}, "Br on Fe": {"energy_in_the_laboratory_eV": 243, "eV_Å²": {"r²SCAN": 441.0, "ZBL": 515.0}}}}, {"energy_eV": 300, "area_Å²": {"r²SCAN": 2.35, "LDA": 2.33, "PBE0": 2.36, "ωB97M-V": 2.36, "Hartree–Fock": 2.39, "MP2": 2.34, "CCSD(T)": 2.36, "ZBL": 2.59, "Kr–C": 2.58, "Molière": 3.02}, "formulas'_errors_in_%_of_r²SCAN's_area": {"ZBL": 9.9, "Kr–C": 9.7, "Molière": 28.5}, "nuclear_stopping": {"Fe on Br": {"energy_in_the_laboratory_eV": 510, "eV_Å²": {"r²SCAN": 581.0, "ZBL": 638.0}}, "Br on Fe": {"energy_in_the_laboratory_eV": 729, "eV_Å²": {"r²SCAN": 831.0, "ZBL": 913.0}}}}, {"energy_eV": 1000, "area_Å²": {"r²SCAN": 1.27, "LDA": 1.26, "PBE0": 1.27, "ωB97M-V": 1.27, "Hartree–Fock": 1.27, "MP2": 1.27, "CCSD(T)": 1.27, "ZBL": 1.33, "Kr–C": 1.34, "Molière": 1.58}, "formulas'_errors_in_%_of_r²SCAN's_area": {"ZBL": 4.9, "Kr–C": 5.3, "Molière": 24.8}, "nuclear_stopping": {"Fe on Br": {"energy_in_the_laboratory_eV": 1699, "eV_Å²": {"r²SCAN": 1040.0, "ZBL": 1100.0}}, "Br on Fe": {"energy_in_the_laboratory_eV": 2431, "eV_Å²": {"r²SCAN": 1490.0, "ZBL": 1570.0}}}}, {"energy_eV": 3000, "area_Å²": {"r²SCAN": 0.635, "LDA": 0.633, "PBE0": 0.634, "ωB97M-V": 0.635, "Hartree–Fock": 0.635, "ZBL": 0.659, "Kr–C": 0.664, "Molière": 0.757}, "formulas'_errors_in_%_of_r²SCAN's_area": {"ZBL": 3.9, "Kr–C": 4.6, "Molière": 19.2}, "nuclear_stopping": {"Fe on Br": {"energy_in_the_laboratory_eV": 5097, "eV_Å²": {"r²SCAN": 1570.0, "ZBL": 1630.0}}, "Br on Fe": {"energy_in_the_laboratory_eV": 7292, "eV_Å²": {"r²SCAN": 2240.0, "ZBL": 2330.0}}}}]}, "electronic_states": {"about": "In r²SCAN. The screening is the energy as a share of the bare nuclei's repulsion. The spin is the excess of electrons with one spin over those with the other, or 2S. Where S² is well over S(S + 1), the determinant mixes several spin states, and its spin needn't be the true ground state's. Other methods' spins are given where their lowest configuration's differs. A dipole is positive if the second atom's end is. The next configuration's energy is over the lowest's, and is given only where one that was run lies within 1 eV. It has to differ in its numbers of σ, π, δ or φ electrons, or of doubly filled orbitals.", "values": [{"distance_Å": 0.25, "screening": 0.18, "electrons": "25 σ, 24 π, 12 δ", "spin": 1, "S²": 0.75, "highest_filled_level_eV": -5.31, "dipole_D": -0.46, "starts_tried": 8}, {"distance_Å": 0.3, "screening": 0.142, "electrons": "26 σ, 24 π, 11 δ", "spin": 1, "S²": 0.75, "highest_filled_level_eV": -5.54, "dipole_D": 0.95, "next_configuration_eV": 0.44, "starts_tried": 13}, {"distance_Å": 0.35, "screening": 0.112, "electrons": "27 σ, 24 π, 10 δ", "spin": 3, "S²": 3.75, "highest_filled_level_eV": -3.09, "dipole_D": 0.3, "next_configuration_eV": 0.49, "starts_tried": 22}, {"distance_Å": 0.4, "screening": 0.0868, "electrons": "27 σ, 25 π, 9 δ", "spin": 3, "S²": 3.75, "highest_filled_level_eV": -3.12, "dipole_D": 2.66, "spin_in_other_methods": {"LDA": 1, "PBE0": 1, "ωB97M-V": 1, "MP2": 1, "CCSD(T)": 1}, "next_configuration_eV": 0.05, "starts_tried": 26}, {"distance_Å": 0.45, "screening": 0.0688, "electrons": "27 σ, 25 π, 9 δ", "spin": 3, "S²": 3.76, "highest_filled_level_eV": -3.24, "dipole_D": 2.73, "next_configuration_eV": 0.06, "starts_tried": 21}, {"distance_Å": 0.5, "screening": 0.0557, "electrons": "27 σ, 26 π, 8 δ", "spin": 3, "S²": 3.76, "highest_filled_level_eV": -3.61, "dipole_D": 3.1, "next_configuration_eV": 0.89, "starts_tried": 16}, {"distance_Å": 0.6, "screening": 0.0378, "electrons": "26 σ, 27 π, 8 δ", "spin": 1, "S²": 0.76, "highest_filled_level_eV": -4.47, "dipole_D": 2.69, "starts_tried": 7}, {"distance_Å": 0.7, "screening": 0.026, "electrons": "25 σ, 28 π, 8 δ", "spin": 1, "S²": 0.76, "highest_filled_level_eV": -5.21, "dipole_D": 1.54, "starts_tried": 7}, {"distance_Å": 0.8, "screening": 0.0177, "electrons": "25 σ, 28 π, 8 δ", "spin": 1, "S²": 0.76, "highest_filled_level_eV": -5.53, "dipole_D": 0.3, "starts_tried": 7}, {"distance_Å": 0.9, "screening": 0.0119, "electrons": "26 σ, 27 π, 8 δ", "spin": 1, "S²": 0.76, "highest_filled_level_eV": -5.03, "dipole_D": -0.17, "next_configuration_eV": 0.35, "starts_tried": 15}, {"distance_Å": 1.0, "screening": 0.00807, "electrons": "27 σ, 26 π, 8 δ", "spin": 3, "S²": 3.75, "highest_filled_level_eV": -4.72, "dipole_D": 0.99, "spin_in_other_methods": {"ωB97M-V": 1, "MP2": 1, "CCSD(T)": 1}, "next_configuration_eV": 0.27, "starts_tried": 22}, {"distance_Å": 1.1, "screening": 0.00554, "electrons": "27 σ, 26 π, 8 δ", "spin": 3, "S²": 3.75, "highest_filled_level_eV": -4.53, "dipole_D": 0.07, "next_configuration_eV": 0.32, "starts_tried": 23}, {"distance_Å": 1.2, "screening": 0.00374, "electrons": "28 σ, 26 π, 7 δ", "spin": 3, "S²": 3.76, "highest_filled_level_eV": -5.41, "dipole_D": -0.87, "spin_in_other_methods": {"MP2": 1}, "next_configuration_eV": 0.73, "starts_tried": 20}, {"distance_Å": 1.3, "screening": 0.00246, "electrons": "28 σ, 26 π, 7 δ", "spin": 3, "S²": 3.76, "highest_filled_level_eV": -5.3, "dipole_D": -1.29, "starts_tried": 22}, {"distance_Å": 1.4, "screening": 0.00155, "electrons": "28 σ, 26 π, 7 δ", "spin": 3, "S²": 3.76, "highest_filled_level_eV": -4.86, "dipole_D": -1.57, "starts_tried": 22}, {"distance_Å": 1.5, "screening": 0.000889, "electrons": "28 σ, 26 π, 7 δ", "spin": 3, "S²": 3.76, "highest_filled_level_eV": -4.58, "dipole_D": -1.81, "next_configuration_eV": 0.89, "starts_tried": 19}, {"distance_Å": 1.6, "screening": 0.000411, "electrons": "28 σ, 26 π, 7 δ", "spin": 3, "S²": 3.76, "highest_filled_level_eV": -4.42, "dipole_D": -2.08, "spin_in_other_methods": {"Hartree–Fock": 5}, "next_configuration_eV": 0.72, "starts_tried": 18}, {"distance_Å": 1.8, "screening": -0.000174, "electrons": "28 σ, 26 π, 7 δ", "spin": 3, "S²": 3.78, "highest_filled_level_eV": -4.29, "dipole_D": -2.7, "spin_in_other_methods": {"Hartree–Fock": 5}, "next_configuration_eV": 0.49, "starts_tried": 16}, {"distance_Å": 2.0, "screening": -0.000455, "electrons": "28 σ, 26 π, 7 δ", "spin": 3, "S²": 3.87, "highest_filled_level_eV": -4.38, "dipole_D": -3.29, "spin_in_other_methods": {"Hartree–Fock": 5, "MP2": 5}, "next_configuration_eV": 0.31, "starts_tried": 20}]}, "convergence_with_the_basis": [{"distance_Å": 0.4, "r²SCAN_eV": {"double_zeta": 2878.5, "triple_zeta": 2844.2, "quadruple_zeta": 2842.0}, "triple_over_quadruple_in_%": 0.1}, {"distance_Å": 0.8, "r²SCAN_eV": {"double_zeta": 293.4, "triple_zeta": 290.2, "quadruple_zeta": 289.7}, "triple_over_quadruple_in_%": 0.2}, {"distance_Å": 1.3, "r²SCAN_eV": {"double_zeta": 25.1, "triple_zeta": 24.81, "quadruple_zeta": 24.73}, "triple_over_quadruple_in_%": 0.3}, {"distance_Å": 1.6, "r²SCAN_eV": {"double_zeta": 3.423, "triple_zeta": 3.366, "quadruple_zeta": 3.338}, "triple_over_quadruple_in_%": 0.8}], "against_VASP": {"about": "How close VASP's PAW files can come. These are other runs than those above: r²SCAN without spin and with Fermi smearing of 0.3 eV, for the pair and its atoms, so that both codes treat spin and occupations alike. The values are free energies. VASP had its PBE-made files, a cubic box of 11 Å and the stated cutoff. Its error is against PySCF with all electrons, and includes those of its frozen cores, its overlapping spheres, its cutoff and its box, and that of PySCF's basis. The box's reached 3.5% in tests with Cs, at 3 eV. VASP's error is given as a percentage only where the all-electron repulsion is over 3 eV. A null is a run that didn't converge or finish, as VASP's may not where its spheres overlap far.", "values": [{"distance_Å": 0.9, "all_electrons_eV": 170.9, "VASP_eV": {"Fe and Br at 400 eV": 95.05, "Fe_pv and Br at 400 eV": 116.9, "Fe_sv_GW and Br_GW at 900 eV": 117.1}, "error_in_%": {"Fe and Br at 400 eV": -44.4, "Fe_pv and Br at 400 eV": -31.6, "Fe_sv_GW and Br_GW at 900 eV": -31.5}}, {"distance_Å": 1.0, "all_electrons_eV": 103.1, "VASP_eV": {"Fe and Br at 400 eV": 65.85, "Fe_pv and Br at 400 eV": 74.07, "Fe_sv_GW and Br_GW at 900 eV": 72.48}, "error_in_%": {"Fe and Br at 400 eV": -36.1, "Fe_pv and Br at 400 eV": -28.2, "Fe_sv_GW and Br_GW at 900 eV": -29.7}}, {"distance_Å": 1.1, "all_electrons_eV": 63.38, "VASP_eV": {"Fe and Br at 400 eV": 47.0, "Fe_pv and Br at 400 eV": 49.48, "Fe_sv_GW and Br_GW at 900 eV": 46.98}, "error_in_%": {"Fe and Br at 400 eV": -25.9, "Fe_pv and Br at 400 eV": -21.9, "Fe_sv_GW and Br_GW at 900 eV": -25.9}}, {"distance_Å": 1.2, "all_electrons_eV": 38.56, "VASP_eV": {"Fe and Br at 400 eV": 32.67, "Fe_pv and Br at 400 eV": 32.99, "Fe_sv_GW and Br_GW at 900 eV": 30.86}, "error_in_%": {"Fe and Br at 400 eV": -15.3, "Fe_pv and Br at 400 eV": -14.4, "Fe_sv_GW and Br_GW at 900 eV": -20.0}}, {"distance_Å": 1.3, "all_electrons_eV": 22.95, "VASP_eV": {"Fe and Br at 400 eV": 21.28, "Fe_pv and Br at 400 eV": 21.12, "Fe_sv_GW and Br_GW at 900 eV": 19.9}, "error_in_%": {"Fe and Br at 400 eV": -7.3, "Fe_pv and Br at 400 eV": -8.0, "Fe_sv_GW and Br_GW at 900 eV": -13.3}}, {"distance_Å": 1.4, "all_electrons_eV": 12.92, "VASP_eV": {"Fe and Br at 400 eV": 12.74, "Fe_pv and Br at 400 eV": 12.58, "Fe_sv_GW and Br_GW at 900 eV": 12.0}, "error_in_%": {"Fe and Br at 400 eV": -1.4, "Fe_pv and Br at 400 eV": -2.6, "Fe_sv_GW and Br_GW at 900 eV": -7.2}}, {"distance_Å": 1.5, "all_electrons_eV": 6.425, "VASP_eV": {"Fe and Br at 400 eV": 6.632, "Fe_pv and Br at 400 eV": 6.53, "Fe_sv_GW and Br_GW at 900 eV": 6.238}, "error_in_%": {"Fe and Br at 400 eV": 3.2, "Fe_pv and Br at 400 eV": 1.6, "Fe_sv_GW and Br_GW at 900 eV": -2.9}}, {"distance_Å": 1.6, "all_electrons_eV": 2.231, "VASP_eV": {"Fe and Br at 400 eV": 2.456, "Fe_pv and Br at 400 eV": 2.373, "Fe_sv_GW and Br_GW at 900 eV": 2.203}}, {"distance_Å": 1.8, "all_electrons_eV": -2.08, "VASP_eV": {"Fe and Br at 400 eV": -1.999, "Fe_pv and Br at 400 eV": -2.04, "Fe_sv_GW and Br_GW at 900 eV": -2.112}}, {"distance_Å": 2.0, "all_electrons_eV": -3.569, "VASP_eV": {"Fe and Br at 400 eV": -3.545, "Fe_pv and Br at 400 eV": -3.555, "Fe_sv_GW and Br_GW at 900 eV": -3.589}}, {"distance_Å": 2.2, "all_electrons_eV": -3.828, "VASP_eV": {"Fe and Br at 400 eV": -3.811, "Fe_pv and Br at 400 eV": -3.814, "Fe_sv_GW and Br_GW at 900 eV": -3.838}}]}, "notes_on_the_results": {"doubts": ["At 1.8, 2 Å a coupled-cluster amplitude is over 0.25, so one determinant describes the pair poorly, and MP2 and CCSD(T) are less sure there."]}, "run_times": ["a free atom's levels in PySCF, in r²SCAN and then Hartree–Fock, to choose its frozen core, 2 runs (1 atoms): 5 to 9 s each on 16 vCPUs (AMD EPYC).", "all-electron runs of a free atom in PySCF: a search of its configurations in r²SCAN, and then LDA, PBE0, ωB97M-V, Hartree–Fock, MP2 and CCSD(T), 2 runs (1 atoms): 13 to 110 s each on 16 vCPUs (AMD EPYC, Intel Xeon).", "all-electron runs of the pair at each distance in PySCF: a search of its configurations in r²SCAN, and then LDA, PBE0, ωB97M-V, Hartree–Fock, MP2 and CCSD(T) (2 atoms): 3,842 s on 32 vCPUs (AMD EPYC).", "a search of the pair's configurations, in all-electron Hartree–Fock in PySCF (2 atoms): 1,498 s on 16 vCPUs (Intel Xeon).", "all-electron runs of a free atom in PySCF, from each high-spin filling of its s and d orbitals: r²SCAN, LDA, PBE0, ωB97M-V, Hartree–Fock, MP2 and CCSD(T) (1 atoms): 98 s on 16 vCPUs (AMD EPYC).", "all-electron r²SCAN single points without spin in PySCF, of the pair and its atoms (2 atoms): 175 s on 16 vCPUs (Intel Xeon)."]}